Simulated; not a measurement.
{"formula": "ScMgRhSn", "space_group": "F-43m", "property": "Mössbauer parameters", "of": {"nucleus": "119Sn"}, "method": {"name": "r²SCAN", "program": "dft", "known_error": "In our tests its isomer shifts missed 27 measured ones by 0.12 mm/s on average, and its splittings were typically a quarter off, and too large for tin(II)."}, "notes": ["The parameters are for atoms at rest. Velocities are for the γ ray of 23.87 keV.", "The isomer shift is against CaSnO₃ or SnO₂, from the density at the nucleus by a straight line that is fitted to the measured shifts of 27 sites. How well it ranks similar crystals hasn't been tested.", "The values leave out spin–orbit coupling.", "The remaining notes are on the crystal's structure and ground state.", "In an intermetallic compound, boride, carbide or silicide of a transition metal, the gap in r²SCAN can be too wide as well as too narrow."], "structure": {"cell": {"a": 6.572}, "sites": [["Sc", "4a", 0, 0, 0], ["Mg", "4c", 0.25, 0.25, 0.25], ["Rh", "4d", 0.75, 0.75, 0.75], ["Sn", "4b", 0.5, 0.5, 0.5]], "relaxed_in": "r²SCAN", "starting_structure": "a calculated one from the Open Quantum Materials Database"}, "values": {"sites": {"Sn": {"isomer_shift_mm_per_s": 1.34, "quadrupole_splitting_mm_per_s": 0}}}, "ground_state": {"method": "r²SCAN", "program": "dft", "energy_above_hull_meV_per_atom": 91, "magnetic_order": "none"}, "notes_on_the_results": {"notes": ["By Löwdin's projections, Sn's valence shell holds 1.41 s and 3.63 p electrons. These counts move charge from anions to cations, so they compare only between sites with like neighbours, and to about 0.03 electron. In a few test crystals an s electron was worth about +3.6 mm/s of shift, and a p electron −0.4."]}, "run_times": {"this_property": ["r²SCAN single point with electric field gradients (4 atoms, 8×8×8 k-mesh): 6 s on 4 vCPUs (Intel Xeon).", "r²SCAN single point (4 atoms, 8×8×8 k-mesh): 6 s on 4 vCPUs (Intel Xeon).", "Together these used 48 vCPU-seconds."]}}